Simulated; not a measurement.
{"formula": "Cu4Te3S", "space_group": "Pmn2_1", "property": "orbital make-up of the electronic states", "method": {"name": "r²SCAN, with Löwdin's projections of the states", "program": "our DFT code", "known_error": "In our tests on 61 crystals, our DFT code and VASP agreed within 0.05 eV on a centre and 1 point on a share nine times in ten, but another choice of orbitals often changes a share by 10 to 60% of itself, and typically moves a centre by 0.1 eV, or by 0.3 for an early metal's d and 0.7 for a metal's p."}, "notes": ["Our DFT code projects the states on free atoms' orbitals, made orthogonal by Löwdin's method, and our own script averages over energy, so counts and shares are approximate.", "A shell's centre is the mean energy of the middle 80% of its filled states, over all its element's atoms, and its marks are the means around their 10% and 90% points. Its count includes its share of the bonds, so a formally empty shell has one too.", "Energies are from the Fermi level, and states are counted down to −12 eV, or −17 for Te 5s, Te 5p and S 3p. A shell may have gaps between its marks, so its centre is a mean and needn't be a level. Weight in a distant band can pull a mark far out, and the centre too.", "Densities of states are of both spins, and are converged to about 5%, except beside narrow peaks and in dips. Those at the Fermi level are averaged over about 0.1 eV, so beside a steep edge they take in its tail.", "The rest of the states lies in shells that aren't named, such as most elements' outer s, or in no orbital, as between the atoms. Most metals' empty p shells aren't projected on, so their neighbours' counts and shares take in part of that weight.", "These states are calculated without spin–orbit coupling, which would split Te 5p."], "values": {"filled_shells": {"Cu 3d": {"electrons_per_atom": 9.7, "centre_eV": -2.71, "lower_mark_eV": -4.0, "upper_mark_eV": -1.4}, "Te 5s": {"electrons_per_atom": 1.8, "centre_eV": -11.32, "lower_mark_eV": -11.9, "upper_mark_eV": -7.6}, "Te 5p": {"electrons_per_atom": 4.5, "centre_eV": -2.79, "lower_mark_eV": -5.0, "upper_mark_eV": -0.4}, "S 3p": {"electrons_per_atom": 4.9, "centre_eV": -3.75, "lower_mark_eV": -5.3, "upper_mark_eV": -0.7}}, "states_at_the_fermi_level_per_eV_per_atom": 0.69, "mean_states_per_eV_per_atom_in_ranges_from_the_fermi_level": {"−1.5 to 0 eV": 0.87, "−0.3 to 0 eV": 0.72, "0 to 0.3 eV": 0.6, "0 to 1.5 eV": 0.33}, "shares_at_the_fermi_level_percent": {"Te 5p": 56, "Cu 3d": 29, "S 3p": 10, "Te 5s": 1, "the rest": 5}, "states_at_the_fermi_level_per_eV_per_atom_of_its_element": {"Cu 3d": 0.4, "Te 5s": 0.012, "Te 5p": 1.03, "S 3p": 0.55}}, "structure": {"cell": {"a": 7.835, "b": 6.733, "c": 6.873}, "sites": [["Cu", "2a", 0, 0.1273, 0], ["Cu", "2a", 0, 0.8304, 0.4567], ["Cu", "4b", 0.2277, 0.6839, 0.9994], ["Te", "2a", 0, 0.1628, 0.6325], ["Te", "4b", 0.2498, 0.6686, 0.6325], ["S", "2a", 0, 0.8262, 0.1336]], "relaxed_in": "r²SCAN", "starting_structure": "a calculated one from the Alexandria database"}, "ground_state": {"method": "r²SCAN", "program": "our DFT code", "energy_above_hull_meV_per_atom": 41, "magnetic_order": "none"}, "notes_on_the_results": {"notes": ["Within 1.5 eV of the Fermi level the density of states, per eV and atom and averaged over about 0.1 eV, is highest (1.01) at −0.55 eV. It stays above half of that from −2.88 to +0.53 eV, which reaches beyond those 1.5 eV. Within 1.5 eV of the Fermi level it is lowest (0.011) at the upper end of that range."]}, "run_times": {"this_property": ["Our DFT code, r²SCAN single point with density of states (16 atoms, 150 k-points, 900-point k-mesh for the density of states): 3.0 min on 16 vCPUs (Intel Xeon)."]}}